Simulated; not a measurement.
{"formula": "NiRh4Ir2Pt2", "space_group": "C2/m", "property": "magnetic ground state among collinear orders", "method": {"name": "r²SCAN", "program": "dft", "known_error": "On metals of V to Ni other than oxides and halides in our tests, it told rightly whether a magnet has a net moment or is an antiferromagnet in 82 of 96, made strong magnets' net moments 14% too large on average, and gave moments to 13 of 22 that have no magnetic order. Its competing phases and elements may have used any of our builds. Put on one zero, their energies agreed within 0.13 meV per atom in nine of ten, but about one magnetic run in fifty ended in another state."}, "notes": ["The moments are spins alone, and a site's is that within a sphere whose radius is about 0.4 of its atom's shortest bond.", "A label such as Rh1 counts that element's sites, in the structure's order.", "The values with spin–orbit coupling rest on a further run, with no atom moved and the spins started along c. All the others leave it out.", "Plain r²SCAN's moments in the antiferromagnetic metals that we tested were about right where the measured ones are large, but 1 to 2 μB too high where those are about 2 μB or less. Plain r²SCAN also gives moments, small or large, to many metals that have no magnetic order."], "caution": "Some of these results are doubtful; see the notes after them.", "values": {"magnetic_order": "antiferromagnetic", "kind_of_order_is_decided_in_this_method": true, "net_moment_μB_per_formula_unit": 0.0, "site_moments_μB": {"Ni": [0.88, -0.88], "Rh1": [0.2, -0.2], "Rh2": [0.21, -0.21], "Ir": [0.13, -0.13]}, "with_spin_orbit": {"sizes_of_spin_moments_μB": {"Ni": 0.85, "Rh": 0.19}}, "without_it_on_the_same_k_points": {"sizes_of_spin_moments_μB": {"Ni": 0.88, "Rh": 0.2}}, "list_of_orders": [{"order": "the ground state's order (spins opposed in none of the Ni–Ni pairs at 3.82 Å and all at 6.04 Å)", "energy_meV_per_magnetic_atom": -6.9}, {"order": "spins opposed in none of the Ni–Ni pairs at 3.82 Å and 2/3 at 6.04 Å", "energy_meV_per_magnetic_atom": -2.8}, {"order": "parallel spins", "energy_meV_per_magnetic_atom": 0}, {"order": "spins opposed in none of the Ni–Ni pairs at 3.82 Å and 1/3 at 6.04 Å", "energy_meV_per_magnetic_atom": 14.5}, {"order": "spins opposed in all of the Ni–Ni pairs at 3.82 Å and 2/3 at 6.04 Å", "energy_meV_per_magnetic_atom": 17.6}]}, "structure": {"cell": {"a": 11.446, "b": 3.817, "c": 6.041, "beta": 108.55}, "sites": [["Ni", "2a", 0, 0, 0], ["Rh", "4i", 0.2177, 0, 0.3248], ["Rh", "4i", 0.4442, 0, 0.6784], ["Ir", "4i", 0.3335, 0, 0.0025], ["Pt", "4i", 0.1111, 0, 0.6687]], "relaxed_in": "r²SCAN", "starting_structure": "a calculated one from the Alexandria database"}, "ground_state": {"method": "r²SCAN", "program": "dft", "energy_above_hull_meV_per_atom": 57}, "notes_on_the_results": {"notes": ["By their coarse meshes of k-points, the list's energies can be several meV off.", "Spins are parallel out to 3.82 Å, and opposed in all of the Ni–Ni pairs at 6.04 Å and in half at 7.14 Å.", "This is the lowest state found from eight collinear starts. The list's distances and energies, per Ni, are from rougher runs with fewer k-points, on the structure relaxed from parallel spins. With the two compared states relaxed and with the full k-points, this state lies 5.8 meV per Ni below parallel spins. The list leaves out further states, from +19.8 up."]}}